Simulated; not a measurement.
{"formula": "Na2CaUTe4", "space_group": "P2/m", "property": "band gap", "method": {"name": "HSE06, without phonons or spin–orbit coupling", "program": "dft", "known_error": "We have no test on such magnets, and in our tests on four magnetic dioxides of actinides HSE06 missed the measured gap by 0.3 eV on average."}, "notes": ["The least direct gap is taken within one spin.", "HSE06 with spin–orbit coupling isn't set up here for magnets.", "Spin–orbit coupling, which is left out, splits a partly filled f shell, and may change this gap markedly.", "Coordinates of k are in the reciprocal axes of the conventional cell.", "The remaining notes are on the crystal's structure and ground state.", "A partly filled 5f shell has several states in r²SCAN, and a calculation can end in one that is up to 0.1 eV per atom above the lowest, with another gap and another ranking of the magnetic orders. In our tests, r²SCAN's volumes for metals with moments on uranium ran from 4% too small to 7% too large.", "DFT can miss strong correlation in the 5f bands of uranium, so the real states at the Fermi level may be quite different.", "r²SCAN+rVV10 can give a metal moments that are too large, or that the real one lacks, and can choose the wrong order."], "caution": "The crystal's structure or ground state is in some doubt; see the notes after the results.", "structure": {"cell": {"a": 7.701, "b": 4.488, "c": 7.809, "beta": 109.12}, "sites": [["Na", "1a", 0, 0, 0], ["Na", "1e", 0.5, 0.5, 0], ["Ca", "1f", 0, 0.5, 0.5], ["U", "1g", 0.5, 0, 0.5], ["Te", "2m", 0.2561, 0, 0.737], ["Te", "2n", 0.2616, 0.5, 0.2629]], "relaxed_in": "r²SCAN+rVV10", "starting_structure": "a calculated one from the Alexandria database"}, "values": {"band_gap_eV": 1.5, "gap_type": "indirect", "valence_top_at": "Γ", "conduction_bottom_at": "zone-boundary point k = (0, 0.5, 0)", "least_direct_gap_eV": 1.86, "least_direct_gap_at": "Γ", "band_gap_with_spin_orbit_eV": null}, "ground_state": {"method": "r²SCAN+rVV10", "program": "dft", "energy_above_hull_meV_per_atom": 10, "band_gap_eV": 0.0, "band_gap_with_spin_orbit_eV": 0.0, "magnetic_order": "ferromagnetic", "kind_of_order_is_decided_in_this_method": false}, "notes_on_the_results": {"notes": ["Both edges belong to the majority spin.", "The structure was relaxed as a metal's, since r²SCAN+rVV10 leaves it no gap.", "The remaining notes are on the crystal's structure and ground state.", "The ground state's moments on uranium are the spins alone, without the orbital moments that spin–orbit coupling brings. The real moments on uranium, and their order, may be quite different, and in many such metals they vanish.", "The magnetic order is undecided, since the lowest states are too close to rank with confidence."]}, "run_times": {"this_property": ["HSE06 single point with band energies, 2 runs (8 atoms, 54 k-points, bands at 13 k-points, spin-polarised): 12 to 20 min each on 16 vCPUs (Intel Xeon).", "PBEsol+U single point, 2 runs (8 atoms, 12 k-points, spin-polarised): 9 to 49 s each on 4 vCPUs.", "PBEsol+U search for the lowest filling of the orbitals (8 atoms, 12 k-points, spin-polarised, light settings): 57 s on 4 vCPUs (AMD EPYC).", "Together these used 8.6 vCPU-hours."]}}